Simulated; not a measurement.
{"formula": "KIn3Cr2O8(OH)6", "space_group": "R-3m", "property": "relaxed structure and formation energy", "method": {"name": "r²SCAN", "program": "dft", "known_error": "On oxides and halides in our tests, it missed measured formation enthalpies by 0.07 eV per atom and volumes by 1% on average. Its competing phases and elements may have used any of our builds. Put on one zero, their energies agreed within 0.13 meV per atom in nine of ten, but about one magnetic run in fifty ended in another state."}, "notes": ["A learned potential took the relaxation's first steps, and DFT finished it. No distortion of lower symmetry was looked for, except any that an order of spins or orbitals brings, so the crystal may be unstable against one.", "The hull is built from a list of measured and predicted phases of these elements, in the same method. Most of those were relaxed by a learned potential and then loosely by DFT, which in a few left the potential's cell as it was.", "In our tests the cohesive energies of 22 transition metals missed by 0.4 eV per atom on average, and a compound carries its elements' errors in proportion.", "The formation energy leaves out zero-point energy, which matters with so much hydrogen.", "A label such as O1 counts that element's sites, in the structure's order.", "Our list of phases has no other structure of this formula, so none was compared.", "In a chromate or an alkali metal's vanadate, the gap in r²SCAN can be too wide, as four were by 15 to 23% in our tests."], "values": {"formation_energy_eV_per_atom": -1.635, "energy_above_hull_meV_per_atom": 0, "cohesive_energy_eV_per_atom": 4.28, "band_gap_eV": 2.94, "gap_is_direct": true, "least_direct_gap_eV": 2.94, "density_g_per_cm3": 3.82, "volume_Å3_per_atom": 12.01, "magnetic_order": "none", "dimensions_of_bonding": 3, "is_polar": false, "nearest_neighbours_Å": {"O–H": 0.97, "Cr–O": 1.62, "In–O": 2.13, "K–O": 2.91}, "neighbours": {"K": "12 O (6 at 2.91 and 6 at 3.10 Å) [KO₁₂ icosahedron]", "In": "6 O (4 at 2.13 and 2 at 2.20 Å) [InO₆ octahedron, angles 87 to 93°]", "Cr": "4 O (1 at 1.62 and 3 at 1.65 Å) [CrO₄ tetrahedron]", "O1": "1 Cr at 1.62 Å", "O2": "1 Cr at 1.65 Å, 1 In at 2.20 Å (Cr–O–In 129°) and 1 K at 3.10 Å", "O3": "1 H at 0.97 Å, 2 In at 2.13 Å (In–O–In 133°) and 1 K at 2.91 Å", "H": "1 O at 0.97 Å, facing 1 O at 2.00 Å (O–H···O 179°)"}, "shortest_distances_of_other_pairs_Å": {"In–Cr": 3.49, "K–In": 3.71, "In–In": 3.91}, "lowest_mixture_of_other_formulas": [{"formula": "In(OH)3", "space_group": "R-3", "share_of_atoms": 0.538, "formation_energy_eV_per_atom": -1.374, "structure_is_from": "the Materials Project"}, {"formula": "KInCr2O8", "space_group": "R-3", "share_of_atoms": 0.462, "formation_energy_eV_per_atom": -1.926, "structure_is_from": "Alexandria"}], "energy_above_that_mixture_meV_per_atom": -6}, "structure": {"cell": {"a": 7.824, "c": 17.673}, "sites": [["K", "3a", 0, 0, 0], ["In", "9d", 0.5, 0, 0.5], ["Cr", "6c", 0, 0, 0.3169], ["O", "6c", 0, 0, 0.4087], ["O", "18h", 0.1139, 0.8861, 0.7157], ["O", "18h", 0.127, 0.873, 0.1327], ["H", "18h", 0.1385, 0.8615, 0.5519]], "relaxed_in": "r²SCAN", "before_relaxation": {"source": "a calculated one from the Materials Cloud three-dimensional crystals database, as copied in the data set Massive Atomic Diversity", "space_group": "R-3m", "cell": {"a": 7.772, "c": 17.597}, "sites": [["K", "3a", 0, 0, 0], ["In", "9d", 0.5, 0, 0.5], ["Cr", "6c", 0, 0, 0.3182], ["O", "6c", 0, 0, 0.4112], ["O", "18h", 0.1145, 0.8855, 0.7147], ["O", "18h", 0.1282, 0.8718, 0.1314], ["H", "18h", 0.1348, 0.8652, 0.552]]}}, "notes_on_the_results": {"notes": ["Through its 6 O, In shares corners with 4 In (In–O–In 133°) and 2 Cr. Through its 4 O, Cr shares corners with 3 In. That count leaves out K.", "The formation energy is relative to bcc K, tetragonal In, antiferromagnetic bcc Cr, O₂ molecules and H₂ molecules.", "No moments survive from a start with parallel spins.", "The band gap is direct, at Γ. The conduction bands are as low at a point near k = (0.04, 0.15, 0.11), to within 0.01 eV. Here k is in the reciprocal axes of the conventional cell."]}, "run_times": {"relaxation_and_ground_state": ["The learned potential PET-OMat, first guess at the structure, which DFT may not use (26 atoms): 11 s on 4 vCPUs (AMD EPYC).", "r²SCAN single point, 2 runs (26 atoms): 16 s (3×3×3 k-mesh, spin-polarised) and 16 s (5×5×5 k-mesh) on 4 vCPUs (AMD EPYC).", "r²SCAN relaxation (26 atoms, 3×3×3 k-mesh, 7 steps): 19 s on 4 vCPUs (AMD EPYC).", "r²SCAN single point with band energies (26 atoms, 3×3×3 k-mesh, bands at 49 k-points): 10 s on 16 vCPUs (AMD EPYC).", "r²SCAN single point with band energies (26 atoms, 3×3×3 k-mesh, bands at 15 k-points): 9 s on 4 vCPUs (AMD EPYC).", "Together these used 7.4 vCPU-minutes."]}}